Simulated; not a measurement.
{"formula": "BaSrZn2O2Se2", "space_group": "P3m1", "property": "point defect", "of": {"defect": "Li on Sr's site"}, "method": {"name": "r²SCAN supercell at one k-point, searched from several starting structures in PBEsol, corrected for its size, and set against HSE06's band edges", "program": "VASP 6.6.1, with our DFT code for the band edges and the permittivity, and pydefect 0.10.1 for the correction", "known_error": "Twenty-four acceptors' levels were 0.26 eV from measured ones on average, and mostly too deep, and localised holes were up to 0.8 eV too deep; formation energies were 0.5 eV off for Schottky and Frenkel pairs, nearly all in halides, and a like calculation of neutral oxygen vacancies was 0.8 eV off."}, "notes": ["Charges from +1 to −1 were calculated, in a supercell of 56 atoms whose images lie 10.8 Å apart. There, at one mean-value k-point, away from Γ, VASP relaxed ten defect structures with PBEsol, and then, with r²SCAN, the best at each charge that the defect held. A relaxation stops, often at its first step in the second functional, once it is predicted to gain under 4 meV more in the first or 8 meV in the second, and that gain is counted. One that runs out of steps may have up to 50 meV left. The size correction (after Kumagai and Oba) uses a static permittivity of 9.0 to 11.9 by axis.", "The remaining notes are on the crystal's structure and ground state.", "The gap in r²SCAN is typically 20 to 30% too narrow, by our tests."], "caution": "Some of these results are doubtful; see the notes after them.", "structure": {"cell": {"a": 4.091, "c": 12.048}, "sites": [["Ba", "1a", 0, 0, 0], ["Sr", "1b", "1/3", "2/3", 0.4996], ["Zn", "1c", "2/3", "1/3", 0.2891], ["Zn", "1c", "2/3", "1/3", 0.7716], ["O", "1c", "2/3", "1/3", 0.4456], ["O", "1c", "2/3", "1/3", 0.9285], ["Se", "1a", 0, 0, 0.6974], ["Se", "1b", "1/3", "2/3", 0.2145]], "relaxed_in": "r²SCAN", "starting_structure": "a calculated one from the Open Quantum Materials Database"}, "values": {"host_band_gap_eV": 3.14, "stable_charges": [0, -1], "further_charges_may_be_stable": true, "transition_levels": [{"charges": "0/-1", "above_valence_band_eV": 0.77, "below_conduction_band_eV": 2.37, "kind": "hole localised at the defect"}], "formation_energy_with_fermi_level_at_valence_band_top_eV": {"+1": 2.92, "0": 2.05, "-1": 2.82}, "formation_energy_with_fermi_level_in_mid_gap_eV": 1.25, "growth_for_these_energies": {"favours_the_defect": "most", "chemical_potentials_from_elements_at_0_K_eV": {"Li": -2.08, "Sr": -4.4}, "in_equilibrium_with": ["the phases into which the crystal would decompose, in its place", "solid BaSe from the Materials Project", "solid ZnO from the Materials Project", "solid SrSe from the Materials Project", "solid Ba₂ZnSe₃ from the Materials Project", "solid Li₂SeO₃ (structure by analogy)", "solid Li₁₀Zn₄O₉ from the Materials Project"]}, "unpaired_electrons": {"0": 1, "-1": 0}, "capture_of_a_carrier": {"charge_before": 0, "captures": "electron", "zero_phonon_line_eV": 2.37, "relaxation_energy_eV": 0.66, "mean_phonon_energy_meV": 27, "huang_rhys_factor": 24.0, "classical_barrier_to_nonradiative_capture_eV": 1.12, "emission_peak_if_radiative_eV": 1.71, "emission_width_at_300_K_eV": 0.45}}, "ground_state": {"method": "r²SCAN", "program": "our DFT code", "energy_above_hull_meV_per_atom": 24, "magnetic_order": "none"}, "notes_on_the_results": {"notes": ["Aligned by the mean electrostatic potential, HSE06's valence-band top lies 0.39 eV below r²SCAN's, and its conduction-band bottom 0.18 eV above r²SCAN's, whose gap is 2.57 eV with the supercell's settings. Unless it is said below, a deep level stays put while those edges move, so its depth changes by that edge's shift.", "At the level (0/−1) the hole is localised on a single O (one with 1 Li, 2 Sr and 1 Zn neighbours). Its energy is taken from the orbital that it empties, in the distorted cell with that orbital filled, since r²SCAN would spread it out, and moves with the valence-band top from r²SCAN to HSE06. It isn't known whether the defect can turn positive, since no starting structure put a second hole into the first one's distortion.", "At a charge of −1, it has 3 O at 2.20 to 2.28 Å and 1 Se at 3.17 Å, where Sr had 3 O at 2.45 Å and 4 Se at 3.36 to 3.43 Å (of which 3 Se are now 3.66 to 3.70 Å away), and lies 0.4 Å off the site. At a charge of 0 the defect has the localised hole. 79% of its orbital is on one O. The O's bond to Zn, of 1.87 Å, lengthens by 0.03 Å, its bond to Li, of 2.20 Å, lengthens by 1.35 Å, and its 2 bonds to Sr, of 2.46 Å, lengthen by 0.06 Å. The O moves 0.63 Å relative to those neighbours.", "These energies put the crystal 24 meV per atom above its competing phases of other formulas, which is within the functional's error, so it is taken as level with them, which narrows the chemical potentials' range or fixes them.", "At a charge of 0 the defect can capture an electron from the conduction-band bottom, which frees 2.37 eV. The atoms then move, by 5.0 amu^½ Å in mass-weighted distance, and give 0.66 eV to phonons, so the emission peaks at 1.71 eV. Of that relaxation, 0.19 eV is the correction for the cell's size, mostly for the ions' polarisation beyond it. The motion and its forces are only those within the cell. By the forces that set off that motion, the phonons' mean energy is 27 meV, and so the Huang–Rhys factor is 24. That makes the band 0.31 eV wide at half its height in the cold, and 0.45 eV at 300 K. The two states' parabolas cross 1.1 eV up, which is the classical barrier to capture without light. Any error in HSE06's gap passes into these energies. Stiff modes rule the phonons' mean energy, so the Huang–Rhys factor is a lower bound. In our tests in GaN, this method's emission peaks were 0.15 to 0.9 eV too low.", "Whether the perfect crystal traps a hole as deeply isn't known.", "O₂ is taken as no richer than at 1000 K and 1 bar, and all else is at 0 K. With the Fermi level less than 0.32 eV below the conduction-band bottom its energy is below zero, so it would form until it had pushed the Fermi level back.", "Only the nearest neighbours are listed, so longer bonds may be left out. HSE06 often makes so wide a gap too narrow, by a few tenths of an eV or, in the widest, by over 2 eV, so levels may lie further from one edge or both than is given, and one just inside the true gap may be missed. The edges' error also passes into the formation energies of charged states, and of those with a shallow or localised carrier."]}, "run_times": {"this_property": ["Our DFT code, r²SCAN single point (8 atoms, 72 k-points): 9 s on 4 vCPUs (AMD EPYC).", "Our DFT code, HSE06 single point (8 atoms, 72 k-points): 26 s on 16 vCPUs (AMD EPYC).", "Our DFT code, r²SCAN single point with band energies (8 atoms, 144 k-points, bands at 4 k-points): 9 s on 4 vCPUs (AMD EPYC).", "Our DFT code, r²SCAN DFPT Γ-point phonons, permittivity and Born charges with their ground state (8 atoms, 144 k-points, further k-points of its own for the field's response): 45 s on 16 vCPUs (AMD EPYC).", "pydefect, finite-size charge corrections, 14 runs: 2 to 4 s each on 4 vCPUs, summing to 38 s.", "Its runs, timed or not, include those on the perfect crystal, and any on an element, but not those behind its hull of competing phases."]}}